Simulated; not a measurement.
{"formula": "Y3Cu2Zn4", "space_group": "C2/m", "property": "electric field gradients and quadrupole couplings", "method": {"name": "r²SCAN", "program": "dft", "known_error": "In our tests on 74 crystals, 83 quadrupole couplings of various elements lay typically 10% from the measured ones, and within 25% four times in five, though small ones can be far off."}, "notes": ["The gradients are for atoms at rest. Vzz is the tensor's principal value of largest size. A coupling is the size of eQVzz/h, for the isotope's tabulated quadrupole moment Q (Stone, IAEA, INDC(NDS)-0833, 2021). A site's number counts its element's sites in the structure's order."], "caution": "Some of these results are doubtful; see the notes after them.", "structure": {"cell": {"a": 10.415, "b": 4.334, "c": 8.312, "beta": 111.54}, "sites": [["Y", "2a", 0, 0, 0], ["Y", "4i", 0.3261, 0, 0.3426], ["Cu", "4i", 0.3981, 0, 0.7296], ["Zn", "4i", 0.0438, 0, 0.3774], ["Zn", "4i", 0.2772, 0, 0.9409]], "relaxed_in": "r²SCAN", "starting_structure": "a calculated one from the Alexandria database"}, "values": {"sites": {"Y1": {"Vzz_1e21_V_per_m2": -4.11, "asymmetry": 0.04}, "Y2": {"Vzz_1e21_V_per_m2": -3.94, "asymmetry": 0.17}, "Cu": {"Vzz_1e21_V_per_m2": 6.76, "asymmetry": 0.03, "Vzz_axis": "at 88° to its shortest bond (to Zn)", "isotope": "63Cu", "quadrupole_coupling_size_MHz": 36.0, "highest_NQR_line_MHz": 18.0}, "Zn1": {"Vzz_1e21_V_per_m2": 7.78, "asymmetry": 0.07, "isotope": "67Zn", "quadrupole_coupling_size_MHz": 23.0, "highest_NQR_line_MHz": 6.88}, "Zn2": {"Vzz_1e21_V_per_m2": 7.95, "asymmetry": 0.1, "isotope": "67Zn", "quadrupole_coupling_size_MHz": 23.5, "highest_NQR_line_MHz": 7.02}}}, "ground_state": {"method": "r²SCAN", "program": "dft", "energy_above_hull_meV_per_atom": 22, "magnetic_order": "none"}, "notes_on_the_results": {"notes": ["By Löwdin's projections, Cu's d orbitals hold 9.73 electrons, and dxy + dx²−y² − (dxz + dyz)/2 − dz² is −0.01, with z along the axis of Vzz. These counts move charge from anions to cations, so they compare only between sites with like neighbours, and to about 0.03 electron. A positive imbalance makes Vzz more positive, but uneven p orbitals, which aren't counted, often outweigh it.", "At Y1, Y2, Zn1 and Zn2, a coarser mesh of k-points may change the gradient by up to a quarter, or by 0.04 × 10²¹ V/m² where it is small."]}, "run_times": {"this_property": ["r²SCAN single point with electric field gradients, 2 runs (9 atoms): 20 s (1,152 k-points) and 46 s (2,700 k-points) on 16 vCPUs (AMD EPYC).", "r²SCAN single point (9 atoms, 576 k-points): 16 s on 16 vCPUs (AMD EPYC).", "Together these used 22 vCPU-minutes."]}}